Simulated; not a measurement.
{"formula": "Ag3P11", "space_group": "Cm", "property": "point defect", "of": {"defect": "Ag vacancy", "site": ["Ag", "2a", 0, 0, 0]}, "method": {"name": "r²SCAN supercell at one k-point, searched from several starting structures in PBEsol, corrected for its size, and set against HSE06's band edges", "program": "VASP 6.6.1, with our DFT code for the band edges and the permittivity, and pydefect 0.10.1 for the correction"}, "caution": "Some of these results are doubtful; see the notes after them.", "structure": {"cell": {"a": 13.049, "b": 7.587, "c": 6.637, "beta": 118.92}, "sites": [["Ag", "2a", 0, 0, 0], ["Ag", "2a", 0.2921, 0, 0.0269], ["Ag", "2a", 0.589, 0, 0.7982], ["P", "2a", 0.0832, 0, 0.7245], ["P", "2a", 0.4917, 0, 0.0485], ["P", "2a", 0.8104, 0, 0.0399], ["P", "4b", 0.0209, 0.2443, 0.5272], ["P", "4b", 0.0802, 0.2713, 0.2622], ["P", "4b", 0.2627, 0.3507, 0.498], ["P", "4b", 0.3333, 0.2775, 0.2676]], "relaxed_in": "r²SCAN", "starting_structure": "a measured one from the Crystallography Open Database"}, "values": {"host_band_gap_eV": 1.45, "stable_charges": [0, -1], "transition_levels": [{"charges": "0/-1", "above_valence_band_eV": 0.04, "below_conduction_band_eV": 1.4, "kind": "shallow acceptor"}], "formation_energy_with_fermi_level_at_valence_band_top_eV": {"0": 0.95, "-1": 0.99}, "formation_energy_with_fermi_level_in_mid_gap_eV": 0.27, "growth_for_these_energies": {"favours_the_defect": "most", "chemical_potentials_from_elements_at_0_K_eV": {"Ag": -0.21}, "in_equilibrium_with": ["solid AgP₁₀ (structure by analogy)"]}, "opposite_growth": {"chemical_potentials_from_elements_at_0_K_eV": {"Ag": 0.0}, "in_equilibrium_with": ["elemental Ag"], "adds_to_formation_energy_eV": 0.21}}, "ground_state": {"method": "r²SCAN", "program": "our DFT code", "energy_above_hull_meV_per_atom": 0, "magnetic_order": "none"}, "notes_on_the_results": {"notes": ["From another starting structure this defect rearranged the whole cell, so a lower form exists, its energies are upper limits, and its levels may be wrong.", "Charges from +3 to −1 were calculated, in a supercell of 56 atoms whose images lie 10.1 Å apart. There, at one mean-value k-point, away from Γ, VASP relaxed 13 defect structures with PBEsol, and then, with r²SCAN, the best at each charge that the defect held. A relaxation stops, often at its first step in the second functional, once it is predicted to gain under 4 meV more in the first or 8 meV in the second, and that gain is counted. One that runs out of steps may have up to 50 meV left. The size correction (after Kumagai and Oba) uses a static permittivity of 10.5 to 11.4 by axis. Of three sites it is on the one that is lowest at a charge of +1, by 0.12 and 0.28 eV in PBEsol. Its other charges were started only there, and on another site its levels may differ.", "Aligned by the mean electrostatic potential, HSE06's valence-band top lies 0.31 eV below r²SCAN's, and its conduction-band bottom 0.16 eV above r²SCAN's, whose gap is 0.98 eV with the supercell's settings. Unless it is said below, a deep level stays put while those edges move, so its depth changes by that edge's shift.", "The level (0/−1) is shallow: no deeper state of its hole was found by a search that began in PBEsol, and a hydrogen-like model with a calculated band mass of 0.38 free-electron masses binds it by roughly 0.042 eV.", "At a charge of −1, its 4 nearest P (at first 2.54 to 2.61 Å away) move by under 0.05 Å on average.", "With the Fermi level less than 0.45 eV below the conduction-band bottom its energy is below zero, so it would form until it had pushed the Fermi level back.", "The remark that a lower form exists rests on a run at a charge of −3, beyond the charges that were calculated here. So a further charge may be stable, but that doesn't show a lower form at any of these.", "The remaining notes are on the crystal's structure and ground state.", "At its size, the gap in r²SCAN is typically 20 to 40% too narrow, by our tests, and can be under half the real one."], "on_the_method": {"known_error": "This sort of defect wasn't checked systematically, but donors' levels deeper than 0.1 eV were 0.4 eV from measured ones on average, and anion vacancies' 0.6 eV; formation energies were 0.5 eV off for Schottky and Frenkel pairs, nearly all in halides, and a like calculation of neutral oxygen vacancies was 0.8 eV off."}}, "run_times": {"this_property": ["Our DFT code, r²SCAN single point (14 atoms, 30 k-points): 5 s on 4 vCPUs (AMD EPYC).", "Our DFT code, HSE06 single point with band energies (14 atoms, 48 k-points, bands at 2 k-points): 5.2 min on 16 vCPUs (Intel Xeon).", "Our DFT code, r²SCAN single point with band energies (14 atoms, 75 k-points, bands at 4 k-points): 10 s on 4 vCPUs (AMD EPYC).", "Our DFT code, r²SCAN DFPT Γ-point phonons, permittivity and Born charges with their ground state (14 atoms, 75 k-points, further k-points of its own for the field's response): 99 s on 16 vCPUs (AMD EPYC).", "pydefect, finite-size charge corrections, 12 runs: 2 to 3 s each on 4 vCPUs, summing to 27 s.", "Its runs, timed or not, include those on the perfect crystal, and any on an element, but not those behind its hull of competing phases."]}}